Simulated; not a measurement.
{"formula": "Mg8PtAg2", "space_group": "C2/m", "property": "optical response and colour of a metal", "method": {"name": "r²SCAN", "program": "dft", "known_error": "In our tests on 21 metals, its reflectance near 633 nm missed the measured one by 4 percentage points in the median, but by 19 to 28 in copper, TiN and AuAl₂, and in an earlier test by 38 in VN."}, "notes": ["The spectrum is that of independent particles, without local fields or spin–orbit coupling. The free electrons' damping isn't calculated, but taken as 0.1 eV. The transitions between bands are smeared by 0.1 eV, and their lifetimes, which would smooth peaks and dips, are left out.", "A reflectance is a flat surface's at normal incidence, and the colour is that of its mirror reflection in daylight. They and ε are means over polarisations. The film is free-standing and has that mean ε, and the sunlight is AM1.5G. The sphere is far smaller than the wavelength, and a value for a range is a mean over photon energy. The dip is the lowest clear local minimum from 390 to 750 nm, and its place is only rough.", "The lowest plasmon is taken as the first energy at which ε₁ rises through zero with an ε₂ under 2, or under 5 if that zero is sharp. The strongest peak of energy loss can lie far higher. Over 8 eV ε₁ often grazes zero, so the plasmon can be many eV wide, and another zero could have counted. Its energy hasn't been tested against measurement."], "structure": {"cell": {"a": 15.223, "b": 4.64, "c": 6.606, "beta": 112.73}, "sites": [["Mg", "4i", 0.1075, 0, 0.4272], ["Mg", "4i", 0.1604, 0, 0.9253], ["Mg", "4i", 0.3174, 0, 0.756], ["Mg", "4i", 0.4807, 0, 0.221], ["Pt", "2a", 0, 0, 0], ["Ag", "4i", 0.3175, 0, 0.3273]], "relaxed_in": "r²SCAN", "starting_structure": "a calculated one from the Alexandria database"}, "values": {"unscreened_plasma_energy_of_free_electrons_eV": 6.1, "least_unscreened_plasma_energy_over_polarisations_eV": 5.35, "polarisation_of_plasmon_and_onset": "in the direction in which the crystal conducts best", "lowest_plasmon_eV": 10.28, "interband_onset_eV": null, "reflectance_percent": {"450 nm": 73, "550 nm": 78, "633 nm": 73, "650 nm": 71}, "permittivity_at_633_nm": {"ε1": -17, "ε2": 22}, "dip_in_reflectance": {"wavelength_nm": 700, "reflectance_percent": 69}, "interband_ε2": {"0.5 eV": 121, "0.75 eV": 53, "1 eV": 29, "1.25 eV": 19, "1.5 eV": 16, "2 eV": 20, "3 eV": 6.5, "5 eV": 1.9}, "plasmonic_quality_−ε1/ε2_at_633_nm": 0.78, "colour_CIELAB": {"L*": 90, "a*": -3, "b*": 3, "C*": 4}, "sunlight_absorbed_by_an_opaque_piece_percent": 21, "daylight_through_a_10_nm_film_percent": 23, "width_of_hyperbolic_range_eV": 0.0, "absorption_of_a_small_sphere_in_water_um2_per_um3": {"400 to 700 nm": 14, "700 to 1350 nm": 3.5}, "mean_interband_ε2_from_800_to_2500_nm": 40}, "ground_state": {"method": "r²SCAN", "program": "dft", "energy_above_hull_meV_per_atom": 39, "magnetic_order": "none"}, "notes_on_the_results": {"notes": ["The free electrons' plasma energy is 6.10 eV (6.5 at 12° from c, 6.3 along b and 5.4 at 11° from a). The plasmon is given for light polarised in the direction in which the crystal conducts best. With the transitions between bands, the lowest plasmon lies at 10.28 eV, where that polarisation's ε₁ rises through zero and ε₂, with the free electrons' part, is 0.88.", "Up to 8 eV, the mean ε₂ of the transitions between bands has a local peak of 22 at 1.9 eV. For light polarised in the direction in which the crystal conducts best, the ε₂ of the transitions between bands is already over 1 at 0.3 eV, the lowest energy that is looked at, so no onset is given. A clear window, in which it stays under 1 just above the plasmon, is looked for only where the plasmon lies under 5 eV.", "At 633 nm, by axis, ε is −22 + 16i at 4° from a, −16 + 27i nearly perpendicular to the ab plane and −12 + 22i along b. Depending on the polarisation, the reflectance runs from 68 to 80%, a contrast of 12 points.", "Between 0.5 and 5 eV, a small sphere of it in water absorbs with its most prominent peak at 4.92 eV, where its cross-section for each volume is 249 μm² per μm³ and ε is −3.2 + 2.0i for the polarisation that absorbs most. The sphere's plasmon needs ε₁ near −3.5 and a small ε₂."]}, "run_times": {"this_property": ["r²SCAN single point with independent-particle optics (11 atoms, 315 k-points, 138 bands, k·p interpolation between the k-points): 61 s on 16 vCPUs (AMD EPYC)."]}}